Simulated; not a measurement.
{"material": "ZrO2 with Ga on 6.25% of the cation sites and compensating vacancies on 1.56% of the O sites, as a (001) film at -2% biaxial strain", "series": ["Fluorite oxides with 2 Ga on cation sites and 1 anion vacancy, in a cell of 32 formula units, as a (001) film at -2% strain: the host changes", "ZrO2 with 2 X on cation sites and 1 anion vacancy, in a cell of 32 formula units, as a (001) film at -2% strain: the element X changes", "ZrO2 with 2 Ga on cation sites and 1 anion vacancy, in a cell of 32 formula units, as a (001) film: the strain changes", "ZrO2 with 2n Ga on cation sites and n anion vacancies, in a cell of 32 formula units, as a (001) film at -2% strain: the number n changes"], "method": "Plane-wave PAW DFT in our DFT code, with static nuclei, in a neutral periodic cell of 32 formula units, Zr30Ga2O63. Structures were searched with the learned potential PET-MAD, which also proposed the steps, and relaxed on r²SCAN+rVV10's forces at the k-point (¼, ¼, ¼). Values in r²SCAN, PBEsol and LDA are each relaxed again in that functional, on its own lattice, and HSE06's are single points on the r²SCAN+rVV10 structures. Energies, gaps and charges are taken on four k-points that include Γ, after a search for lower electronic states, which also tries spin in the main method, and in the others if the gap is narrow. A gap is between the last filled and the first empty level there, a defect's included. The smooth cutoff is centred at 570 eV, or 510 eV in HSE06. The film is a bulk cell with no surfaces, whose plane is held at this strain from the same composition's stress-free polar phase (positive is tensile). It can stretch and shear out of that plane. The polar phase's long axis is a, its polar and spacer layers alternate along b, and its polar axis is c. Space groups are those of the pure oxides. Each phase was tested for a plateau by relaxing its atoms further, towards 0.001 eV/Å, and then its cell if they moved, and any fall of over 0.5 meV per formula unit was kept. The cations are in one fixed quasi-random arrangement. Coordinations are Hoppe's effective ones, with their weighted bond lengths. PET-MAD tried each compensating vacancy or guest anion on each site in turn, separately in each stress-free phase. The search for the tetragonal phase leans against forms in which Hf and Zr lose their eighth bond, and of two searches for a sevenfold phase, one that keeps it whole is preferred to one that half collapses. Each rival phase is clamped to the same plane, in the lowest of the orientations that fit it best. The polar phase has the film's named orientation, and is listed again in its own lowest one, which is the fair match for its rivals. Lattices are in the first one's axes. The orientations that are tried follow the pure phase's shape and symmetry, so with dopants or vacancies an untried one can lie lower. The other methods keep the main one's orientations, which needn't be their lowest, as the functionals differ in how far they favour a denser one. A phase that wasn't found may last in an orientation that fits less well. Two cells' levels are lined up by the mean electrostatic potential at their O atoms. There is no vibrational, surface or interface energy.", "known_errors": ["The checks against measurements give mean differences, for r²SCAN+rVV10 unless another method is named. Our marks were set beforehand. A value's is in brackets, and changes between compositions or stresses have to be within 50% of their size, with 80% going the right way.", "The polar phase's lattice constants, against measured ones of HfO2 with Ce, Y or Zr and of ZrO2: 0.6% off on 16 values (mark 1%). This met our marks.", "The HSE06 gap, against a film of Hf0.5Zr0.5O2: 6% too high on 1 value (mark 10%). This met our marks.", "The tetragonal phase's energy over the monoclinic's at 0 K, against the heats of that change in hot HfO2 and ZrO2: 28% too high on 2 values (mark 30%); the change is 98% off. This missed our marks.", "Whether the dopants with which one lab found a high remanent polarisation (Y, La, Sr, Ba, Nd, Sm and Er) favour polar over monoclinic HfO2, at 6.25%, more than those with a low one (Al, Ga, In, Mg, Co and Ni): 42 of 42 pairs go the right way. This met our marks. The order within either group wasn't tested.", "Which way HfO2's phases move with more Y, Sr, Ba, Mg or Ce, against experiment: 5 of 6 go the right way. This met our marks. The wrong one is Mg's.", "Other dopants weren't checked, nor the effects of vacancies or strain.", "VASP's r²SCAN+rVV10 differs by 6% on 23 energies (of 36 meV per formula unit on average).", "In undoped crystals, on 33 energies (of 47 meV per formula unit on average), the differences from the RPA are 6% for r²SCAN+rVV10, 33% for r²SCAN, 13% for PBEsol, 35% for LDA and 50% for HSE06.", "A doped cell's stress-free phases are searched twice, the second time harder. So a lower form may remain.", "Another quasi-random arrangement of the dopants changed 84 energies between phases by 24% on average, and 28 meV per formula unit at most."], "energy_over_the_polar_phase_meV_per_formula_unit": {"monoclinic (P2₁/c)": {"r²SCAN+rVV10": -21.2, "r²SCAN": -35.7, "PBEsol": -36.4, "LDA": -21.1, "HSE06": -45.1, "methods_agree_on_the_sign": "yes"}, "antipolar orthorhombic (Pbca)": {"r²SCAN+rVV10": -22.9, "r²SCAN": -16.1, "PBEsol": -22.1, "LDA": -26.3, "HSE06": -13.8, "methods_agree_on_the_sign": "yes"}, "tetragonal (P4₂/nmc)": {"r²SCAN+rVV10": -13.6, "r²SCAN": -7.6, "PBEsol": -14.0, "LDA": -33.5, "HSE06": -8.6, "methods_agree_on_the_sign": "yes"}, "best-oriented polar": {"r²SCAN+rVV10": -19.9, "r²SCAN": -17.7, "PBEsol": -19.7, "LDA": -22.2, "HSE06": -18.7, "methods_agree_on_the_sign": "yes"}}, "lowest_of_these": {"r²SCAN+rVV10": "antipolar or monoclinic (within 2 meV)", "r²SCAN": "monoclinic", "PBEsol": "monoclinic", "LDA": "tetragonal", "HSE06": "monoclinic"}, "changes": {"from": "ZrO2 with Ga on 6.25% of the cation sites and compensating vacancies on 1.56% of the O sites, as a (001) film at 0% biaxial strain", "the monoclinic (P2₁/c) phase's energy over that of the polar phase in the film's named orientation, in meV per formula unit": {"r²SCAN+rVV10": -1.2, "r²SCAN": -3.0, "PBEsol": 1.0, "LDA": 3.8, "HSE06": -1.0, "methods_agree_on_the_sign": "no"}, "the antipolar orthorhombic (Pbca) phase's energy over that of the polar phase in the film's named orientation, in meV per formula unit": {"r²SCAN+rVV10": -28.1, "r²SCAN": -26.7, "PBEsol": -27.3, "LDA": -29.3, "HSE06": -27.1, "methods_agree_on_the_sign": "yes"}, "the tetragonal (P4₂/nmc) phase's energy over that of the polar phase in the film's named orientation, in meV per formula unit": {"r²SCAN+rVV10": -13.1, "r²SCAN": -10.0, "PBEsol": -15.5, "LDA": -23.6, "HSE06": -13.0, "methods_agree_on_the_sign": "yes"}, "the best-oriented polar phase's energy over that of the polar phase in the film's named orientation, in meV per formula unit": {"r²SCAN+rVV10": -19.9, "r²SCAN": -17.7, "PBEsol": -19.7, "LDA": -22.2, "HSE06": -18.7, "methods_agree_on_the_sign": "yes"}, "the polar phase's gap, in eV": {"r²SCAN+rVV10": 0.1, "r²SCAN": 0.09, "PBEsol": 0.08, "LDA": 0.07, "HSE06": 0.1, "methods_agree_on_the_sign": "yes"}, "the polar phase's last filled and first empty levels, in eV": {"HSE06": [0.06, 0.17]}}, "phases": {"polar orthorhombic (Pca2₁)": {"search": "PET-MAD relaxed 17 starts, of which 17 kept this phase, and r²SCAN+rVV10 refined 1.", "r²SCAN+rVV10": {"a_b_c_A": [5.156, 4.95, 5.143], "angles_deg": [90.4, 90.4, 90.0], "volume_per_cation_site_A3": 32.81, "by_element": {"Ga": {"coordination": 5.2, "bond_A": 1.964, "bader_charge_e": 2.02}, "Zr": {"coordination": 6.7, "bond_A": 2.127, "bader_charge_e": 2.68}, "O": {"coordination": 3.4, "bond_A": 2.116, "bader_charge_e": -1.34}}, "mean_anion_shifts_from_fluorite_A": {"tetragonal_along_a": 0.33, "polar_along_c": 0.254, "antipolar_along_c": 0.251}, "mean_stress_in_the_plane_GPa": -9.1, "rms_shift_from_the_pure_phase_A": 0.14}, "r²SCAN": {"a_b_c_A": [5.175, 4.96, 5.153], "angles_deg": [90.4, 90.3, 90.0]}, "PBEsol": {"a_b_c_A": [5.142, 4.94, 5.134], "angles_deg": [90.4, 90.3, 90.0]}, "LDA": {"a_b_c_A": [5.093, 4.907, 5.097], "angles_deg": [90.4, 90.4, 90.0]}, "gap_eV": {"r²SCAN+rVV10": 4.12, "r²SCAN": 4.13, "PBEsol": 3.65, "LDA": 3.67, "HSE06": 5.24}, "lowest_sites_found": [{"what": "anion vacancy", "bonded_sites": ["Ga", "Zr", "Zr"], "nearest_dopant_A": 2.1}]}, "monoclinic (P2₁/c)": {"search": "PET-MAD relaxed 20 starts, of which 20 kept this phase, and r²SCAN+rVV10 refined 4.", "r²SCAN+rVV10": {"a_b_c_A": [5.156, 4.95, 5.367], "angles_deg": [97.7, 90.2, 90.0], "volume_per_cation_site_A3": 33.93, "by_element": {"Ga": {"coordination": 5.3, "bond_A": 1.983, "bader_charge_e": 2.0}, "Zr": {"coordination": 6.5, "bond_A": 2.119, "bader_charge_e": 2.67}, "O": {"coordination": 3.3, "bond_A": 2.111, "bader_charge_e": -1.34}}, "mean_stress_in_the_plane_GPa": -8.1}, "r²SCAN": {"a_b_c_A": [5.175, 4.96, 5.396], "angles_deg": [97.8, 90.3, 90.0]}, "PBEsol": {"a_b_c_A": [5.142, 4.94, 5.37], "angles_deg": [98.0, 90.2, 90.0]}, "LDA": {"a_b_c_A": [5.093, 4.907, 5.323], "angles_deg": [98.0, 90.2, 90.0]}, "gap_eV": {"r²SCAN+rVV10": 4.08, "r²SCAN": 4.12, "PBEsol": 3.53, "LDA": 3.52, "HSE06": 5.19}, "last_filled_and_first_empty_levels'_shifts_from_the_polar_phase_eV": {"HSE06": [-0.1, -0.15]}, "lowest_sites_found": [{"what": "anion vacancy", "bonded_sites": ["Ga", "Zr", "Zr"], "nearest_dopant_A": 2.0}]}, "antipolar orthorhombic (Pbca)": {"search": "PET-MAD relaxed 18 starts, of which 18 kept this phase, and r²SCAN+rVV10 refined 1.", "r²SCAN+rVV10": {"a_b_c_A": [5.156, 4.95, 5.247], "angles_deg": [90.5, 90.0, 90.0], "volume_per_cation_site_A3": 33.47, "by_element": {"Ga": {"coordination": 5.0, "bond_A": 1.987, "bader_charge_e": 2.0}, "Zr": {"coordination": 6.7, "bond_A": 2.145, "bader_charge_e": 2.68}, "O": {"coordination": 3.4, "bond_A": 2.133, "bader_charge_e": -1.34}}, "mean_stress_in_the_plane_GPa": 0.3}, "r²SCAN": {"a_b_c_A": [5.175, 4.96, 5.256], "angles_deg": [90.5, 90.0, 90.0]}, "PBEsol": {"a_b_c_A": [5.142, 4.94, 5.236], "angles_deg": [90.5, 89.9, 90.0]}, "LDA": {"a_b_c_A": [5.093, 4.907, 5.199], "angles_deg": [90.6, 89.8, 90.0]}, "gap_eV": {"r²SCAN+rVV10": 4.04, "r²SCAN": 4.1, "PBEsol": 3.53, "LDA": 3.52, "HSE06": 5.18}, "last_filled_and_first_empty_levels'_shifts_from_the_polar_phase_eV": {"HSE06": [-0.07, -0.13]}, "lowest_sites_found": [{"what": "anion vacancy", "bonded_sites": ["Ga", "Zr", "Zr"], "nearest_dopant_A": 2.1}]}, "tetragonal (P4₂/nmc)": {"search": "PET-MAD relaxed 18 starts, of which 18 kept this phase, and r²SCAN+rVV10 refined 2.", "r²SCAN+rVV10": {"a_b_c_A": [5.156, 4.95, 5.113], "angles_deg": [89.7, 89.5, 90.0], "volume_per_cation_site_A3": 32.62, "by_element": {"Ga": {"coordination": 4.1, "bond_A": 1.887, "bader_charge_e": 2.0}, "Zr": {"coordination": 6.7, "bond_A": 2.142, "bader_charge_e": 2.69}, "O": {"coordination": 3.3, "bond_A": 2.124, "bader_charge_e": -1.34}}, "mean_stress_in_the_plane_GPa": -7.1, "rms_shift_from_the_pure_phase_A": 0.14, "share_of_Hf_and_Zr_with_eight_bonds_of_those_that_vacancies_allow": 1}, "r²SCAN": {"a_b_c_A": [5.175, 4.96, 5.124], "angles_deg": [89.7, 89.4, 90.0]}, "PBEsol": {"a_b_c_A": [5.142, 4.94, 5.101], "angles_deg": [89.7, 89.5, 90.0]}, "LDA": {"a_b_c_A": [5.093, 4.907, 5.061], "angles_deg": [89.8, 89.6, 90.0]}, "gap_eV": {"r²SCAN+rVV10": 4.44, "r²SCAN": 4.45, "PBEsol": 3.97, "LDA": 3.97, "HSE06": 5.56}, "last_filled_and_first_empty_levels'_shifts_from_the_polar_phase_eV": {"HSE06": [-0.17, 0.15]}, "lowest_sites_found": [{"what": "anion vacancy", "bonded_sites": ["Ga", "Zr", "Zr", "Zr"], "nearest_dopant_A": 2.4}]}, "best-oriented polar": {"search": "PET-MAD relaxed 18 starts, of which 18 kept this phase, and r²SCAN+rVV10 refined 2.", "r²SCAN+rVV10": {"a_b_c_A": [5.156, 4.95, 5.28], "angles_deg": [90.0, 90.2, 90.0], "volume_per_cation_site_A3": 33.69, "by_element": {"Ga": {"coordination": 5.0, "bond_A": 1.964, "bader_charge_e": 2.01}, "Zr": {"coordination": 6.6, "bond_A": 2.138, "bader_charge_e": 2.69}, "O": {"coordination": 3.3, "bond_A": 2.126, "bader_charge_e": -1.34}}, "mean_stress_in_the_plane_GPa": -0.6}, "r²SCAN": {"a_b_c_A": [5.175, 4.96, 5.298], "angles_deg": [90.0, 90.2, 90.0]}, "PBEsol": {"a_b_c_A": [5.142, 4.94, 5.267], "angles_deg": [90.0, 90.2, 90.0]}, "LDA": {"a_b_c_A": [5.093, 4.907, 5.22], "angles_deg": [90.0, 90.3, 90.0]}, "gap_eV": {"r²SCAN+rVV10": 4.02, "r²SCAN": 4.04, "PBEsol": 3.57, "LDA": 3.58, "HSE06": 5.13}, "last_filled_and_first_empty_levels'_shifts_from_the_polar_phase_eV": {"HSE06": [-0.08, -0.19]}}, "non-polar orthorhombic (Pbcn)": {"not_found": "It wasn't found without stress, so it wasn't tried as a film."}}, "r²SCAN+rVV10_structure_of_the_polar_phase": {"cell_A": [[10.312, 0.0, 0.0], [0.0, 9.899, 0.0], [-0.066, -0.068, 10.285]], "fractional_positions": {"Ga": "0.9997 0.0073 0.0060; 0.2225 0.4937 0.2667", "Zr": "0.0152 0.0075 0.5024; 0.9858 0.2389 0.2492; 0.9866 0.2357 0.7589; 0.0210 0.5092 0.0048; 0.0128 0.5063 0.5021; 0.9971 0.7452 0.2487; 0.9833 0.7444 0.7496; 0.2336 0.0105 0.2454; 0.2453 0.0090 0.7455; 0.2602 0.2465 0.0092; 0.2657 0.2404 0.5002; 0.2329 0.5109 0.7474; 0.2683 0.7322 0.0160; 0.2631 0.7335 0.4882; 0.5095 0.0123 0.9962; 0.5153 0.0079 0.4962; 0.4835 0.2485 0.2497; 0.4838 0.2471 0.7509; 0.5210 0.5117 0.9956; 0.5144 0.5094 0.4942; 0.4905 0.7405 0.2483; 0.4787 0.7412 0.7432; 0.7339 0.0109 0.2453; 0.7327 0.0094 0.7492; 0.7643 0.2417 0.9988; 0.7664 0.2402 0.5003; 0.7406 0.5091 0.2489; 0.7351 0.5117 0.7471; 0.7714 0.7469 0.9995; 0.7656 0.7406 0.4960", "O": "0.1318 0.1471 0.1332; 0.1172 0.1411 0.3804; 0.1366 0.1462 0.6325; 0.1124 0.1005 0.8883; 0.0669 0.4066 0.1820; 0.1836 0.4081 0.4343; 0.0636 0.4095 0.6840; 0.1816 0.4065 0.9207; 0.1489 0.6278 0.1380; 0.1137 0.6369 0.3776; 0.1311 0.6463 0.6264; 0.1208 0.6594 0.8839; 0.0891 0.8907 0.1284; 0.1721 0.8968 0.4052; 0.0739 0.9083 0.6789; 0.3816 0.1103 0.1254; 0.3666 0.1010 0.3748; 0.3840 0.1049 0.6261; 0.3592 0.1197 0.8752; 0.3162 0.3519 0.1840; 0.4362 0.3342 0.4340; 0.3167 0.3429 0.6785; 0.4340 0.3435 0.9333; 0.4001 0.6208 0.1119; 0.3628 0.5960 0.3603; 0.3800 0.6037 0.6183; 0.3688 0.6082 0.8716; 0.3277 0.8471 0.1766; 0.4317 0.8348 0.4266; 0.3156 0.8416 0.6617; 0.3838 0.8684 0.9071; 0.6303 0.1473 0.1229; 0.6177 0.1456 0.3732; 0.6324 0.1459 0.6246; 0.6107 0.1451 0.8753; 0.5692 0.4141 0.1792; 0.6855 0.4109 0.4307; 0.5661 0.4146 0.6793; 0.6889 0.4129 0.9259; 0.6457 0.6456 0.1245; 0.6189 0.6431 0.3732; 0.6296 0.6487 0.6219; 0.6169 0.6523 0.8728; 0.5708 0.9076 0.1677; 0.6797 0.9075 0.4221; 0.5638 0.9106 0.6769; 0.6703 0.9066 0.9251; 0.8853 0.0990 0.1197; 0.8673 0.1013 0.3748; 0.8850 0.1042 0.6260; 0.8568 0.1120 0.8720; 0.8168 0.3359 0.1802; 0.9337 0.3369 0.4299; 0.8189 0.3388 0.6830; 0.9404 0.3361 0.9370; 0.8933 0.6098 0.1265; 0.8695 0.6056 0.3746; 0.8800 0.6054 0.6252; 0.8708 0.6077 0.8768; 0.8275 0.8440 0.1793; 0.9331 0.8407 0.4264; 0.8177 0.8428 0.6731; 0.9314 0.8557 0.9200"}}, "run_times": ["one phase's search with PET-MAD, and its r²SCAN+rVV10 relaxations in our DFT code, 5 runs (95 atoms): 489 to 1,131 s each on 4 vCPUs (AMD EPYC).", "one phase's search with PET-MAD, and its r²SCAN+rVV10 relaxations in our DFT code, 5 runs (95 atoms): 830 to 1,682 s each on 8 vCPUs (AMD EPYC).", "tighter r²SCAN+rVV10 relaxations of the phases in our DFT code, 6 runs (95 atoms): 44 to 61 s each on 8 vCPUs (AMD EPYC, AMD EPYC 9755).", "one phase's r²SCAN+rVV10 relaxations in our DFT code as a clamped film, with starts and steps from PET-MAD, 5 runs (95 atoms): 122 to 616 s each on 8 vCPUs (AMD EPYC, AMD EPYC 9755, Intel Xeon).", "r²SCAN+rVV10 single points in our DFT code, with a search for lower electronic states and Bader charges (95 atoms): 1,718 s on 8 vCPUs (Intel Xeon 6975P-C).", "the phases, bands and saddle relaxed again in r²SCAN, in our DFT code, with steps from PET-MAD (95 atoms): 1,727 s on 8 vCPUs (AMD EPYC 9755).", "tighter r²SCAN relaxations of the phases in our DFT code (95 atoms): 323 s on 8 vCPUs (AMD EPYC 9755).", "r²SCAN single points in our DFT code, with a search for lower electronic states (95 atoms): 857 s on 8 vCPUs (AMD EPYC 9755).", "the phases, bands and saddle relaxed again in PBEsol, in our DFT code, with steps from PET-MAD (95 atoms): 2,278 s on 8 vCPUs (Intel Xeon Platinum 8488C).", "tighter PBEsol relaxations of the phases in our DFT code (95 atoms): 207 s on 8 vCPUs (AMD EPYC 9755).", "PBEsol single points in our DFT code, with a search for lower electronic states (95 atoms): 161 s on 8 vCPUs (AMD EPYC 9755).", "the phases, bands and saddle relaxed again in LDA, in our DFT code, with steps from PET-MAD (95 atoms): 1,626 s on 8 vCPUs (AMD EPYC 9755).", "tighter LDA relaxations of the phases in our DFT code (95 atoms): 145 s on 8 vCPUs (AMD EPYC 9755).", "LDA single points in our DFT code, with a search for lower electronic states (95 atoms): 125 s on 8 vCPUs (AMD EPYC 9755).", "HSE06 single points in our DFT code, with a search for lower electronic states, 3 runs (95 atoms): 12 to 57 s each on one H100."]}